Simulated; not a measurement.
{"reaction": "HfF4(NCMe) → HfF4 + MeCN", "what": "Loss of NCMe from (acetonitrile)tetrafluorohafnium as a neutral molecule, in the gas", "ligands": {"NCMe": "acetonitrile"}, "about": "Each species is calculated as one uncharged molecule in vacuum, in its lowest form found, whatever its form in a real solid, liquid or vapour. Molecules are chosen to fill series, and some have never been made.", "series": ["Loss of NCMe from MF4(NCMe) as a neutral molecule, in the gas", "Loss of L from HfF4L as a neutral molecule, in the gas", "Loss of NCMe from Hf(NCMe)Z4 as a neutral molecule, in the gas"], "method": {"program": "The DFT code, in Gaussian basis sets, with all electrons and scalar relativity (X2C).", "structures": "Shapes, conformers and spins were searched with the learned potential OrbMol-v2. The lowest few of each spin were then relaxed in PBE0-D3(BJ), which also gave the harmonic vibrations. That used x2c-TZVPPall on C and H, and the energies' basis on other atoms.", "energies": "Single points on those structures, each with a search for lower electronic states, in x2c-TZVPPall (quadruple zeta from K on) with added diffuse functions, and with no counterpoise correction. Open shells are unrestricted, and so is a singlet where that lowers it. Each species has the spin that is lowest in ωB97M-V, which is the main method. ωB97M(2) is a double hybrid.", "CCSD(T)": "On restricted Hartree–Fock orbitals, in x2c-TZVPPall, plus MP2's change on going to x2c-QZVPPall with added diffuse functions. Hf to Hg instead have cc-pwCVTZ-PP and cc-pwCVQZ-PP, with core potentials. The valence is correlated, with any shells just under it, and the rest is frozen. It isn't extrapolated to a complete basis.", "thermal_terms": "An ideal gas at 1 bar, of rigid rotors with PBE0-D3(BJ)'s unscaled harmonic vibrations. The entropy of modes under about 100 cm⁻¹ is damped by Grimme's formula. Only one conformer counts, so entropies and free energies of floppy molecules are rough. All the methods share these terms, and the spin–orbit shift.", "charges_and_bond_orders": "Intrinsic charges and spin populations come from the DFT code's own form of intrinsic atomic orbitals, and bond orders are Wiberg–Mayer indices in similar orbitals.", "spin_orbit_coupling": "Its shift is that of self-consistent two-component PBE0, in a triple-zeta basis with spin–orbit core potentials on heavy atoms. A light degenerate radical has its first-order lowering instead, and a free F, Cl or Br atom has its hydride's shift plus that lowering (an atom's from the DFT code's built-in PBE atom)."}, "check_against_measurements": "This reaction counts as unchecked, as the check had too few cases like it. On 25 measured binding enthalpies of neutral ligands (mostly CO on transition metals, and amines and ethers on group 13), ωB97M-V is off by a mean of 13 kJ/mol (12%), and misses the marks that were set beforehand.", "check_of_the_search": "Of 139 random reactions that were searched again, with 2.5 times the effort and other random starts, 0 of 263 species and 2 of 32 saddles came out over 4 kJ/mol lower. The largest fall in a barrier was 41 kJ/mol (13%). The reaction enthalpies moved by a mean of 0.1 kJ/mol (0.04%). That leaves out 1 whose repeat hadn't ended.", "products_less_reactants": {"enthalpy_at_298_K_kJ_per_mol": {"ωB97M-V": 75.8, "PBE0-D3(BJ)": 71.9, "r²SCAN-D4": 75.1, "ωB97M(2)": 77.2, "CCSD(T)": 75.8}, "agreement": "The 5 values agree on its sign. They span 5 kJ/mol, or 7% of ωB97M-V's.", "its_parts_kJ_per_mol": {"ωB97M-V electronic energy": 81.4, "spin–orbit shift": -0.2, "PBE0-D3(BJ) zero-point energy": -3.9, "heating to 298 K": -1.5}, "PBE0-D3(BJ)_entropy_at_298_K_J_per_mol_K": 129, "ωB97M-V_Gibbs_energy_at_1_bar_kJ_per_mol": {"298 K": 37, "500 K": 9, "700 K": -20}, "D3(BJ)_dispersion's_part_of_PBE0's_value_kJ_per_mol": 6.1}, "the_broken_bond_in_PBE0-D3(BJ)": {"ligand": "NCMe", "distances_Å": {"Hf–N": 2.408}, "bond_order": 0.29, "relaxed_force_constant_N_per_m": 73, "ligand's_intrinsic_charge_e": 0.17, "ligand's_Bader_charge_e": 0.06, "electronic_energy_to_part_the_unrelaxed_fragments_kJ_per_mol": 102, "their_relaxation_afterwards_kJ_per_mol": {"the rest": -24, "the ligand": 0}}, "ceilings_on_the_rate": {"method": "A rough ceiling, as no path was searched: the equilibrium constant, times the rate at which the two products would rejoin if every collision of hard spheres 5 Å across did so, and at most kT/h. A barrier to rejoining, a change of spin or the need to line up makes the real rate lower, perhaps by powers of ten. It's the forward rate alone, in the high-pressure limit, so a small molecule at a reactor's pressure can be far slower, and a surface far faster. The rates aren't checked against measurements, and an error of 10 kJ/mol changes one 8-fold at 300 °C. The methods share their entropies, whose error can be tenfold too, and isn't in the spread.", "200 °C": {"log10_of_the_rate_per_s": {"ωB97M-V": 8.4, "PBE0-D3(BJ)": 8.9, "r²SCAN-D4": 8.5, "ωB97M(2)": 8.3, "CCSD(T)": 8.4}, "spread_across_methods_in_powers_of_ten": 0.6, "in_ωB97M-V": {"set_by": "the products' parting", "ΔH_kJ_per_mol": 73, "log10_of_the_prefactor_of_exp(−ΔH/RT)_per_s": 16.5}}, "300 °C": {"log10_of_the_rate_per_s": {"ωB97M-V": 9.9, "PBE0-D3(BJ)": 10.3, "r²SCAN-D4": 10.0, "ωB97M(2)": 9.8, "CCSD(T)": 9.9}, "spread_across_methods_in_powers_of_ten": 0.5, "in_ωB97M-V": {"set_by": "the products' parting", "ΔH_kJ_per_mol": 71, "log10_of_the_prefactor_of_exp(−ΔH/RT)_per_s": 16.4}}, "400 °C": {"log10_of_the_rate_per_s": {"ωB97M-V": 11.0, "PBE0-D3(BJ)": 11.3, "r²SCAN-D4": 11.0, "ωB97M(2)": 10.9, "CCSD(T)": 11.0}, "spread_across_methods_in_powers_of_ten": 0.4, "in_ωB97M-V": {"set_by": "the products' parting", "ΔH_kJ_per_mol": 70, "log10_of_the_prefactor_of_exp(−ΔH/RT)_per_s": 16.4}}}, "species": [{"species": "HfF4(NCMe)", "name": "(acetonitrile)tetrafluorohafnium", "formula": "C2H3F4HfN", "spin": "singlet", "starts_relaxed": {"by the learned potential": 48, "by DFT, until clearly higher": 2}, "in_PBE0-D3(BJ)": {"bonds_to_the_centre": [{"ligand": "F", "count": 4, "distances_Å": {"Hf–F": 1.907}, "bond_order": 0.79, "relaxed_force_constant_N_per_m": 386, "ligand's_intrinsic_charge_e": -0.52}, {"ligand": "NCMe", "count": 1, "distances_Å": {"Hf–N": 2.408}, "bond_order": 0.29, "relaxed_force_constant_N_per_m": 73, "ligand's_intrinsic_charge_e": 0.17}], "angles_degrees": {"F–Hf–F": [99, 100, 117], "F–Hf–N": [80, 81, 180]}, "centre's_charge_e": {"intrinsic": 1.9, "Bader": 2.83}, "dipole_moment_D": 8.92, "highest_filled_level_eV": -10.72, "orbital_gap_eV": 9.78, "zero_point_energy_kJ_per_mol": 144.1, "entropy_at_298_K_J_per_mol_K": 441, "strongest_harmonic_infrared_bands_[cm⁻¹,km/mol]": [[181, 73], [192, 48], [627, 459], [658, 48], [2438, 103]], "atoms_Å": "Hf 0.000 0.000 0.000; F -1.811 -0.395 0.450; F -0.284 1.452 -1.192; F 0.893 -1.205 -1.179; F 1.058 0.879 1.322; C 0.746 -3.826 3.121; C 0.530 -2.719 2.222; N 0.359 -1.843 1.509; H -0.209 -4.157 3.531; H 1.398 -3.513 3.937; H 1.212 -4.650 2.582"}}, {"species": "HfF4", "name": "hafnium tetrafluoride", "formula": "F4Hf", "spin": "singlet", "starts_relaxed": {"by the learned potential": 16, "by DFT, until clearly higher": 3}, "in_PBE0-D3(BJ)": {"bonds_to_the_centre": [{"ligand": "F", "count": 4, "distances_Å": {"Hf–F": 1.887}, "bond_order": 0.84, "relaxed_force_constant_N_per_m": 435, "ligand's_intrinsic_charge_e": -0.5}], "angles_degrees": {"F–Hf–F": [109, 110]}, "centre's_charge_e": {"intrinsic": 1.99, "Bader": 2.82}, "dipole_moment_D": 0.0, "highest_filled_level_eV": -12.18, "orbital_gap_eV": 11.22, "zero_point_energy_kJ_per_mol": 21.0, "entropy_at_298_K_J_per_mol_K": 327, "strongest_harmonic_infrared_bands_[cm⁻¹,km/mol]": [[166, 71], [661, 463]], "atoms_Å": "Hf 0.000 0.000 0.000; F 1.370 -1.040 -0.776; F 0.581 1.788 0.159; F -0.416 -0.680 1.710; F -1.536 -0.066 -1.095"}}, {"species": "MeCN", "name": "acetonitrile", "formula": "C2H3N", "smiles": "CC#N", "spin": "singlet"}], "run_times": ["search over shapes, conformers and spins, with the learned potential OrbMol-v2, 3 runs (5 to 11 atoms): 12 to 59 s each on 4 vCPUs (AMD EPYC).", "PBE0-D3(BJ) relaxations and vibrations, in the DFT code (11 atoms): 231 s on 8 vCPUs (AMD EPYC).", "single points in four functionals, with PBE0's charges and bond orders, in the DFT code (11 atoms): 96 s on 8 vCPUs (AMD EPYC).", "PBE0-D3(BJ) relaxations and vibrations, in the DFT code, 2 runs (5 to 6 atoms): 22 to 334 s each on 4 vCPUs (AMD EPYC).", "single points in four functionals, with PBE0's charges and bond orders, in the DFT code, 2 runs (5 to 6 atoms): 14 to 33 s each on 4 vCPUs (AMD EPYC).", "PBE0 single points without and with spin–orbit coupling, in the DFT code, 3 runs (5 to 11 atoms): 4 to 17 s each on 4 vCPUs (AMD EPYC).", "CCSD(T) in a triple-zeta basis, and MP2 in a quadruple-zeta one, in the DFT code (11 atoms): 232 s on 16 vCPUs (AMD EPYC).", "CCSD(T) in a triple-zeta basis, and MP2 in a quadruple-zeta one, in the DFT code (5 atoms): 28 s on 8 vCPUs (AMD EPYC).", "CCSD(T) in a triple-zeta basis, and MP2 in a quadruple-zeta one, in the DFT code (6 atoms): 6 s on 4 vCPUs (AMD EPYC).", "PBE0-D3(BJ) single points of the two unrelaxed fragments, in the DFT code (5 atoms): 12 s on 4 vCPUs (AMD EPYC)."]}